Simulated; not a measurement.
{"formula": "HfNb2Si", "space_group": "Cmcm", "property": "relaxed structure and formation energy", "method": {"name": "r²SCAN", "program": "dft", "known_error": "On alloys and other crystals with few anions or none in our tests, it missed measured formation enthalpies by 0.05 eV per atom and volumes by 1.5% on average. Its competing phases and elements may have used any of our builds. Put on one zero, their energies agreed within 0.13 meV per atom in nine of ten, but about one magnetic run in fifty ended in another state."}, "notes": ["A learned potential took the relaxation's first steps, and DFT finished it. No distortion of lower symmetry was looked for, except any that an order of spins or orbitals brings, so the crystal may be unstable against one.", "The values with spin–orbit coupling rest on a further run, with no atom moved. All the others leave it out.", "The hull is built from a list of measured and predicted phases of these elements, in the same method. Most of those were relaxed by a learned potential and then loosely by DFT, which in a few left the potential's cell as it was.", "In our tests the cohesive energies of 22 transition metals missed by 0.4 eV per atom on average, and a compound carries its elements' errors in proportion.", "The states at the Fermi level are averaged over about 0.1 eV.", "The formation energy is relative to hcp Hf, bcc Nb and diamond Si.", "Our list of phases has no other structure of this formula, so none was compared."], "values": {"formation_energy_eV_per_atom": -0.501, "energy_above_hull_meV_per_atom": 76, "cohesive_energy_eV_per_atom": 6.47, "band_gap_eV": 0.0, "states_at_fermi_level_per_eV_per_atom": 0.77, "unenhanced_sommerfeld_coefficient_mJ_per_K2_per_mol_of_atoms": 1.82, "density_g_per_cm3": 9.01, "volume_Å3_per_atom": 18.07, "magnetic_order": "none", "formation_energy_with_spin_orbit_eV_per_atom": -0.503, "band_gap_with_spin_orbit_eV": 0.0, "states_at_fermi_level_with_spin_orbit_per_eV_per_atom": 0.77, "dimensions_of_bonding": 3, "is_polar": false, "nearest_neighbours_Å": {"Nb–Si": 2.6, "Hf–Si": 2.77}, "neighbours": {"Hf": "3 Si (2 at 2.77 and 1 at 2.87 Å), 10 Nb (4 at 3.08, 4 at 3.17 and 2 at 3.49 Å) and 2 Hf at 3.56 Å", "Nb": "3 Si (2 at 2.60 and 1 at 2.70 Å), 6 Nb at 2.88 to 3.56 Å and 5 Hf (2 at 3.08, 2 at 3.17 and 1 at 3.49 Å)", "Si": "6 Nb (4 at 2.60 and 2 at 2.70 Å) and 3 Hf (2 at 2.77 and 1 at 2.87 Å)"}, "shortest_distances_of_other_pairs_Å": {"Si–Si": 3.56}, "lowest_mixture_of_other_formulas": [{"formula": "HfNbSi", "space_group": "Pnma", "share_of_atoms": 0.75, "formation_energy_eV_per_atom": -0.77, "structure_is_from": "OQMD"}, {"formula": "Nb", "share_of_atoms": 0.25}], "energy_above_that_mixture_meV_per_atom": 76}, "structure": {"cell": {"a": 3.561, "b": 9.973, "c": 8.143}, "sites": [["Hf", "4c", 0, 0.0473, 0.25], ["Nb", "8f", 0, 0.3559, 0.0491], ["Si", "4c", 0, 0.7599, 0.25]], "relaxed_in": "r²SCAN", "before_relaxation": {"source": "a calculated one from the Alexandria database", "space_group": "Cmcm", "cell": {"a": 3.565, "b": 9.973, "c": 8.184}, "sites": [["Hf", "4c", 0, 0.0465, 0.25], ["Nb", "8f", 0, 0.3566, 0.0485], ["Si", "4c", 0, 0.7603, 0.25]]}}, "notes_on_the_results": {"notes": ["No lower state came from starting with parallel or opposed spins."]}, "run_times": {"relaxation_and_ground_state": ["The learned potential PET-MAD, first guess at the structure, which DFT may not use (8 atoms): 15 s on 4 vCPUs (AMD EPYC).", "r²SCAN single point, 10 runs (8 atoms): from 10 s (300 k-points, light settings) to 26 s (240 k-points, spin-polarised, light settings) on 4 vCPUs (AMD EPYC), summing to 3.1 min.", "r²SCAN single point, 2 runs (16 atoms, spin-polarised, light settings): 15 s (120 k-points) and 19 s (150 k-points) on 16 vCPUs (AMD EPYC).", "r²SCAN relaxation (8 atoms, 288 k-points, 6 steps): 11 s on 16 vCPUs (AMD EPYC).", "r²SCAN single point with band energies (8 atoms, 288 k-points, bands at 270 k-points): 11 s on 16 vCPUs (AMD EPYC).", "r²SCAN single point with density of states (8 atoms, 144 k-points, 1,152-point k-mesh for the density of states): 23 s on 4 vCPUs (AMD EPYC).", "r²SCAN+SOC single point with density of states (8 atoms, 144 k-points, 1,152-point k-mesh for the density of states): 26 s on 16 vCPUs (AMD EPYC).", "Together these used 37 vCPU-minutes."]}}